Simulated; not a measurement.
{"formula": "ZrCr5P3", "space_group": "P2_1/m", "property": "a calculation that gave no result", "of": {"calculation": "a search for hops in a learned potential", "settings": {"ion": "P", "by": "vacancy"}}, "method": {"name": "a search for hops in a learned potential, for the crystal as relaxed in r²SCAN", "program": "UPET 0.3.1, and the DFT code"}, "notes": ["The remaining notes are on the crystal's structure and ground state.", "r²SCAN puts the magnetic metals Cr, Fe and Co too low in energy beside many of their compounds, so one that has been made can seem unstable, most of all where that element is among its competing phases.", "r²SCAN can give a metal moments that are too large, or that the real one lacks, and can choose the wrong order.", "r²SCAN's large moments on Cr made several metals' volumes over 5% too large in our tests."], "structure": {"cell": {"a": 7.07, "b": 3.633, "c": 9.468, "beta": 99.87}, "sites": [["Zr", "2e", 0.1941, 0.25, 0.2789], ["Cr", "2e", 0.088, 0.25, 0.5928], ["Cr", "2e", 0.3723, 0.25, 0.0057], ["Cr", "2e", 0.4598, 0.25, 0.5778], ["Cr", "2e", 0.6828, 0.25, 0.2258], ["Cr", "2e", 0.8633, 0.25, 0.9932], ["P", "2e", 0.087, 0.25, 0.8344], ["P", "2e", 0.5699, 0.25, 0.8275], ["P", "2e", 0.7632, 0.25, 0.492]], "relaxed_in": "r²SCAN", "starting_structure": "a measured one from the Crystallography Open Database"}, "ground_state": {"method": "r²SCAN", "program": "dft", "energy_above_hull_meV_per_atom": 6, "magnetic_order": "antiferromagnetic"}, "notes_on_the_results": {"notes": ["No barrier is given for P by vacancies, since the lowest path that was found between P's own sites needs a hop of 3.63 Å, while Cr's lie 2.29 Å from them, so that a cycle of jumps through those, which isn't tried, may be lower. So DFT had no sound path to calculate. The search ran in the learned potential PET-OMat, in a supercell of 108 atoms that repeats every 9.5 Å, with the crystal's lattice held. The vacancy and its saddles were then relaxed again in a cell of 216 atoms (14.4 Å), whose energies are given. The vacancy is lowest at P1. It is 0.04 eV higher at P2 and 0.14 eV higher at P3. Energies are counted from the vacancy's lowest form. The vacancy's lowest hops are one from P1 to P2, of 3.43 Å along a, with its saddle at 1.92 eV; one from P2 to P2, of 3.63 Å along b, at 2.02 eV; one from P1 to P1, of 3.63 Å along b, at 2.18 eV; one from P2 to P3, of 3.94 Å, at 3.33 eV; one from P1 to P3, of 3.89 Å, at 3.38 eV. Of 18 candidate hops, 14 were followed to a saddle. The search dropped 4 of the 18 beforehand, for lying over about 5 eV halfway or for sliding to another resting place. As the potential relaxes them, without DFT, the hops that it followed to a saddle cross the crystal along b at 2.02 eV, which fails a check and may be far off. That figure doesn't count as a value. Every barrier, place, length and energy here, but the perfect crystal's, comes from structures that the learned potential relaxed and DFT didn't. Within one search, any second potential only recalculates the energies, with no atom moved, and its figures aren't given here."]}, "run_times": {"this_calculation": ["The learned potential PET-OMat, relaxations and nudged elastic bands for a vacancy's hops, then single points of the smaller cell in MACE-MPA-0 (107 atoms, at least 14 paths, minima and saddles relaxed again with 215 atoms): 25 min on 16 vCPUs (AMD EPYC)."]}}